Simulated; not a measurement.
{"film": "amorphous In–Zn oxide (In:Zn = 1:2)", "defect": "two H in an oxygen vacancy", "method": "Plane-wave PAW DFT in VASP 6.6.1, with the potentials In_d, Ga_d_GW, Zn, O and H, at 450 eV, in a periodic amorphous cell of about 72 metal atoms, made self-consistent at the one k-point (¼, ¼, ¼). Each run begins with a rough one in PBEsol, which in a charged cell gives a BRMIX warning, as it starts from neutral atoms. Every run is a single point at a structure that r²SCAN relaxed in our DFT code, in a cell that a learned potential had quenched. A defect's structure is a minimum from a search about one site. It needn't be the lowest there, nor its charge the stable one. The cell has one defect for about 100 O, and a uniform background cancels any charge. Its O are matched to the perfect film's by the least movement, which also names any vacant site, and a distance from the defect is from the nearest of that site and its H. r²SCAN and LAK are meta-GGAs, and HSE06 is a screened hybrid. A shift is a core electron's binding energy, as XPS sees it, less its element's mean in the perfect cell. An initial-state shift has no hole, and is that of the depth of r²SCAN's 1s level, for the metals too. A shift with the hole comes from the cost in total energy of taking an electron from one atom's O 1s, In 3d, Ga 2p or Zn 2p shell and out of the cell, while the valence electrons relax, without spin, and the atoms and the other core electrons are held. That cost less the 1s level's depth is set against its mean over eight O, or two atoms of that metal, drawn at random from the perfect cell, and the difference is added to the initial-state shift. A defect's cell is aligned with the perfect one on the levels of the half of the atoms that lie furthest from the defect. The atoms described are any hydroxyl's O, the nearest metal to any H on metal and, where electrons are trapped, the nearby metal or pair of metals whose spheres gain most s electrons in r²SCAN. Beside an H, those must also match the metals that hold the electrons in our DFT code. If that leaves no O or no metal, the most changed one is added, which is that within 4 Å whose 1s level the defect moves most, up or down. In, Ga and Zn count as bonded to O within 2.65, 2.35 and 2.5 Å, and to H within 2.45, 2.2 and 2.25, and H to O within 1.3.", "film's_making": "The film is modelled by 7 cubic, periodic and stoichiometric cells of 156 atoms, with no surface and no hydrogen of their own. A learned potential cooled each from a melt, at 10 K/ps from 1,900 to 700 K, at no pressure. 1 more of this film's cells was dropped for beginning to crystallise. r²SCAN relaxed the cells to zero pressure, though a cube keeps a shear stress of about 1 GPa, and aged them: it put a vacancy (neutral, and +2) or a proton at each O, or a hydride beside each metal atom, relaxed, undid that and relaxed again, and kept any form that was over 0.04 eV lower with no O–O or metal–metal bond. A wider search can still find lower ones. A sputtered or ALD film isn't made so, and its structure may differ.", "known_errors": "An initial-state shift can have the wrong sign beside a defect: in our first 450 or so defects, r²SCAN's hole added 0.4 to 1.0 eV at a hydroxyl, and took 0.3 to 1.0 eV from a metal with trapped electrons, 0.2 ± 0.1 from a hydride's metal and 0.1 ± 0.2 from an O beside a vacancy. Beside a charged defect that was alone, with no free carriers, the shifts would be roughly 0.2 eV higher for each positive charge and lower for each negative one, which can be 100% of them, and that isn't added. The few drawn atoms leave the zero of the shifts with a hole unsure by about 0.04 eV, or 8% of a shift of 0.5 eV. In five defects' cells, a cutoff of 600 eV or four k-points moved r²SCAN's shifts by at most 0.01 eV, or 2% of their mean size. Between gases, such shifts were within about 5% of those of PySCF with all electrons, though each metal had only two or three gases. No larger cell was tried, and no second code has repeated a film.", "lab_check": "Against hydroxyls' measured O 1s shifts in eight crystalline hydroxides and oxyhydroxides, r²SCAN's were 14% (0.16 eV) off on average, mostly too small, which passes our bar of 25%. LAK's and HSE06's were 12% off. In amorphous InGaZnO₄, ZnGa₂O₄ and ZnAl₂O₄, seven separations of O 1s from a metal's line, less the same in that metal's own oxide, were 92% (0.23 eV) off in r²SCAN, which misses that bar, though the sources themselves scatter by 0.1 to 0.3 eV. The shifts of metal–metal bonds in GaSe and InSe had the right sign and were 33% too small, but are too few for a test. No shift at a vacancy or a hydride was checked.", "series": "XPS shifts: pairs of H in oxygen vacancies in amorphous In–Zn oxide (In:Zn = 1:2)", "cell": {"name": "cell 3, site 97", "atoms_with_no_defect": "In24 Zn48 O84", "side_Å": 12.44, "film's_density_g/cm³": 6.17}, "charge": "0", "hydrogen_is": "two H on metals", "metals_about_the_vacant_site_in_the_perfect_film": "In2Zn2", "atoms_within_4_Å_of_the_defect_or_described_below,_by_their_numbers_in_this_cell,_xyz_in_Å": "the vacant site: 0.32 -0.25 -0.29; H 155: 0.00 0.00 0.00; H 156: -0.16 -0.05 -3.89; Zn 30: -0.02 1.36 -4.79; Zn 69: -1.70 -0.62 -4.43; In 21: -0.52 1.55 -0.90; Zn 59: -0.47 -1.02 1.57; Zn 28: -1.51 -1.40 -1.40; O 139: 1.50 -1.66 1.35; O 126: 2.02 0.72 -5.07; O 110: -2.39 1.24 -4.69; O 119: -2.06 0.42 -1.75; In 12: 2.99 -0.79 0.10; O 118: -1.82 -2.04 0.44; O 103: -0.20 2.72 0.86; O 128: -0.09 -2.80 -1.55; O 116: -2.27 -2.03 -3.18; O 115: -1.25 0.47 2.70; Zn 55: 1.17 -3.12 0.15; Zn 42: 2.49 1.26 -3.18; O 78: 1.31 2.17 -1.84; O 121: 2.88 1.28 0.75; O 133: -1.61 -1.55 6.18; O 106: -0.30 1.43 5.68; In 17: 2.20 -1.29 -5.80; O 141: 0.11 -3.34 -4.39; O 148: 3.30 0.10 -1.82; O 73: 2.66 -2.63 -1.00; O 74: 0.23 3.27 -4.63; In 5: 1.56 -2.98 -2.84; Zn 24: -0.46 2.29 2.79; In 11: 1.83 3.19 0.29; O 138: 2.92 -2.19 -4.10; In 20: -2.99 2.33 -3.00; Zn 37: -3.74 0.30 -0.76; O 108: -0.16 -2.07 3.35", "about_this_form": ["The perfect film here is a lower form of the cell, to which the search for this defect led, though the drawn atoms are the first form's.", "The film doesn't go back once this defect is undone, so its changes include a lasting rearrangement."], "atoms": [{"line": "O 1s of atom 110", "is": "the most changed O within 4 Å", "neighbours_(and_how_many_O_each_metal_has)": "Zn at 2.00 Å (3 O), In at 2.11 Å (6 O), In at 2.20 Å (6 O), Zn at 2.38 Å (4 O)", "from_the_defect_Å": 2.7, "in_the_perfect_film": "Zn at 1.93 Å (4 O), Zn at 2.06 Å (4 O), In at 2.18 Å (6 O), In at 2.40 Å (6 O)", "moved_from_there_Å": 0.23, "initial-state_shift_in_r²SCAN_eV": -0.2, "of_which_the_change_from_the_perfect_film_eV": -0.64, "shift_with_the_hole_eV": {"r²SCAN": -0.36, "LAK": -0.35, "HSE06": -0.36}}, {"line": "In 3d of atom 21", "is": "the nearest metal to an H on metal", "neighbours": "O at 2.08, 2.14, 2.15 and 2.18 Å; H at 1.87 Å; nearest metal In at 3.10 Å", "from_the_defect_Å": 1.87, "in_the_perfect_film": "O at 2.07, 2.11, 2.12, 2.13 and 2.24 Å; nearest metal Zn at 3.00 Å", "moved_from_there_Å": 0.04, "initial-state_shift_in_r²SCAN_eV": 0.2, "of_which_the_change_from_the_perfect_film_eV": 0.42, "shift_with_the_hole_eV": {"r²SCAN": 0.04, "LAK": 0.01, "HSE06": 0.07}}, {"line": "Zn 2p of atom 30", "is": "the nearest metal to an H on metal", "neighbours": "O at 1.93, 1.99, 2.15 and 2.38 Å; H at 1.68 Å; nearest metal Zn at 2.62 Å", "from_the_defect_Å": 1.68, "in_the_perfect_film": "O at 1.93, 1.93, 2.00 and 2.06 Å; nearest metal Zn at 2.76 Å", "moved_from_there_Å": 0.24, "initial-state_shift_in_r²SCAN_eV": 0.5, "of_which_the_change_from_the_perfect_film_eV": 0.47, "shift_with_the_hole_eV": {"r²SCAN": 0.23, "LAK": 0.2, "HSE06": 0.23}}], "other_atoms_within_4_Å": {"columns": "the atom (and its neighbours), its distance from the defect in Å, its initial-state shift in r²SCAN, and the change in that from the perfect film, in eV", "rows": ["Zn 69 (3 O and 1 H, was 4 O) 1.73 0.56 -0.12", "Zn 59 (4 O and 1 H, was 5 O) 1.93 0.21 0.45", "Zn 28 (4 O, was 5 O) 2.43 0.18 0.60", "O 139 (In2Zn2) 2.46 0.23 0.42", "O 126 (In2Zn2, was InZn2) 2.60 0.07 0.09", "O 119 (In2Zn2) 2.73 0.01 0.12", "In 12 (5 O, was 6 O) 2.75 0.13 0.45", "O 118 (InZn3) 2.77 -0.02 0.32", "O 103 (In2Zn2) 2.86 0.27 0.07", "O 128 (In2Zn2, was In2Zn3) 2.87 0.18 0.27", "O 116 (InZn3) 2.98 0.04 0.04", "O 115 (In2Zn2) 3.01 0.13 -0.07", "Zn 55 (4 O) 3.03 0.34 0.01", "Zn 42 (4 O) 3.04 0.29 0.50", "O 78 (In3Zn) 3.05 0.05 0.24", "O 121 (In2Zn2) 3.16 0.19 0.13", "O 133 (In3Zn) 3.16 0.55 -0.11", "O 106 (In2Zn2) 3.23 -0.07 -0.20", "In 17 (5 O) 3.28 0.01 0.01", "O 141 (In3) 3.34 -0.39 0.11", "O 148 (InZn3) 3.37 -0.08 0.17", "O 73 (In2Zn2, was In2Zn3) 3.41 -0.23 0.12", "O 74 (InZn2) 3.42 -0.34 0.06", "In 5 (5 O) 3.56 -0.18 0.10", "Zn 24 (4 O) 3.64 -0.43 0.02", "In 11 (6 O) 3.69 0.01 0.07", "O 138 (In2Zn) 3.76 -0.03 0.18", "In 20 (6 O) 3.81 -0.17 -0.21", "Zn 37 (4 O) 3.83 0.04 0.03", "O 108 (In2Zn2) 3.95 -0.33 0.05"]}, "initial-state_shifts_in_r²SCAN_of_the_cell's_83_O": {"mean_change_from_the_perfect_film_of_the_19_within_4_Å_eV": 0.07, "greatest_eV": {"here": 0.75, "at_the_same_sites_in_the_perfect_film": 0.66}, "number_over_+0.8_eV": {"here": 0, "at_the_same_sites_in_the_perfect_film": 0}}, "mean_seconds_for_one_hole_on_16_vCPUs,_with_the_last_two_starting_from_r²SCAN's_orbitals": {"the start in PBEsol": 169, "r²SCAN": 343, "LAK": 438, "HSE06": 1667}, "run_times": ["r²SCAN ground state, with core levels and field gradients, in VASP, 2 runs (156 to 157 atoms): 544 to 563 s each on 16 vCPUs (AMD EPYC, Intel Xeon).", "single points with a core hole in r²SCAN, then LAK, then HSE06, in VASP, 3 runs (157 atoms): 2,069 to 3,001 s each on 16 vCPUs (AMD EPYC, Intel Xeon).", "LAK ground state, with core levels and field gradients, in VASP (157 atoms): 529 s on 16 vCPUs (Intel Xeon).", "HSE06 ground state, with core levels and field gradients, in VASP (157 atoms): 1,512 s on 16 vCPUs (Intel Xeon)."]}